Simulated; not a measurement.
{"formula": "Cu2FeOCl2", "space_group": "Cmc2_1", "property": "relaxed structure and formation energy", "method": {"name": "r²SCAN+U (U = 2.5 eV on Fe)", "program": "dft", "known_error": "On oxides and halides with a U in our tests, it missed measured formation enthalpies by 0.03 eV per atom and volumes by 1% on average. Its competing phases and elements may have used any of our builds. Put on one zero, their energies agreed within 0.13 meV per atom in nine of ten, but about one magnetic run in fifty ended in another state."}, "notes": ["A learned potential took the relaxation's first steps, and DFT finished it. No distortion of lower symmetry was looked for, except any that an order of spins or orbitals brings, so the crystal may be unstable against one.", "The hull is built from a list of measured and predicted phases of these elements, in the same method. Most of those were relaxed by a learned potential and then loosely by DFT, which in a few left the potential's cell as it was.", "The energies of the metals with a U, and of O₂, F₂ and Cl₂, each have a shift that is fitted to measured formation enthalpies.", "The formation energy is relative to fcc Cu, Fe's fitted energy, O₂'s fitted energy and Cl₂'s fitted energy.", "Our list of phases has no other structure of this formula, so none was compared.", "r²SCAN binds monovalent Cu in oxides too weakly against divalent Cu and the metal, by about 0.1 eV for each Cu atom in our test against measurement. So it makes Cu₂O unstable against CuO and Cu, though the real one is stable. r²SCAN binds monovalent Cu in halides too weakly against divalent Cu and the metal, by 0.3 to 0.5 eV for each Cu atom in our tests against measurement. So it makes the real CuCl, CuBr and CuI unstable, and halides with less Cu too stable.", "In our tests on five chlorides and bromides, the gap in r²SCAN with a U was up to 1.5 eV too narrow.", "r²SCAN+U can choose the wrong magnetic order, or give one to a crystal that really has none."], "caution": "Some of these results are doubtful; see the notes after them.", "structure": {"cell": {"a": 10.763, "b": 6.208, "c": 6.063}, "sites": [["Cu", "8b", 0.1207, 0.1959, 0], ["Fe", "4a", 0, 0.3973, 0.5132], ["O", "4a", 0, 0.3536, 0.8236], ["Cl", "8b", 0.1673, 0.1633, 0.3604]], "relaxed_in": "r²SCAN+U (U = 2.5 eV on Fe)", "before_relaxation": {"source": "a calculated one from the Alexandria database", "space_group": "Cmc2_1", "cell": {"a": 11.054, "b": 6.33, "c": 6.067}, "sites": [["Cu", "8b", 0.116, 0.2062, 0], ["Fe", "4a", 0, 0.3805, 0.4922], ["O", "4a", 0, 0.3561, 0.8141], ["Cl", "8b", 0.1684, 0.1564, 0.3518]]}}, "values": {"formation_energy_eV_per_atom": -0.799, "energy_above_hull_meV_per_atom": 140, "band_gap_eV": 1.2, "gap_is_direct": true, "least_direct_gap_eV": 1.2, "density_g_per_cm3": 4.42, "volume_Å3_per_atom": 16.88, "magnetic_order": "antiferromagnetic", "kind_of_order_is_decided_in_this_method": true, "net_moment_μB_per_formula_unit": 0.0, "dimensions_of_bonding": 3, "is_polar": true, "nearest_neighbours_Å": {"Fe–O": 1.9, "Cu–O": 1.95, "Cu–Cl": 2.25}, "neighbours": {"Cu": "1 O at 1.95 Å, 3 Cl (1 at 2.25, 1 at 2.44 and 1 at 2.59 Å), 1 Cu at 2.60 Å and 1 Fe at 2.84 Å [CuOCl₃, with angles of 91 to 137°]", "Fe": "2 O at 1.90 and 1.93 Å (135° apart), 2 Cl at 2.49 Å and 2 Cu at 2.84 Å [FeO₂Cl₂, with angles of 93, 104, 107 and 135°]", "O": "2 Fe at 1.90 and 1.93 Å and 2 Cu at 1.95 Å", "Cl": "3 Cu (1 at 2.25, 1 at 2.44 and 1 at 2.59 Å) and 1 Fe at 2.49 Å"}, "shortest_distances_of_other_pairs_Å": {"Fe–Fe": 3.29}, "lowest_mixture_of_other_formulas": [{"formula": "Cu3Cl4", "space_group": "I-42m", "share_of_atoms": 0.389, "formation_energy_eV_per_atom": -0.68, "structure_is_from": "OQMD"}, {"formula": "Fe2O3", "space_group": "R-3c", "share_of_atoms": 0.278, "formation_energy_eV_per_atom": -1.703, "structure_is_from": "the Materials Project"}, {"formula": "FeCl2", "space_group": "C2/m", "share_of_atoms": 0.167, "formation_energy_eV_per_atom": -1.209, "structure_is_from": "the Materials Project"}, {"formula": "Cu", "share_of_atoms": 0.167}], "energy_above_that_mixture_meV_per_atom": 140}, "notes_on_the_results": {"notes": ["Through its 1 O and 3 Cl, Cu shares corners with 7 Cu (Cu–O/Cl–Cu 84 to 119°) and 5 Fe. Through its 2 O and 2 Cl, Fe shares corners with 10 Cu and 2 Fe (Fe–O–Fe 118°).", "Occupations of the d shells' natural orbitals, out of 1 for each spin, with U = 2.5 eV on Fe: Fe, majority 1.00 × 3, 0.99, 0.97 and minority 0.99, 0.16, 0.09, 0.07, 0.06.", "The electrons with a U may settle in several states, and this is the lowest that a search found in this cell.", "The band gap is direct, at Γ."]}, "run_times": {"relaxation_and_ground_state": ["The learned potential PET-OMat, first guess at the structure, which DFT may not use (12 atoms): 12 s on 4 vCPUs (Intel Xeon).", "r²SCAN+U single point, 17 runs: from 9 s (12 atoms, 3×3×3 k-mesh, spin-polarised, light settings) to 72 s (12 atoms, 180 k-points, spin-polarised) on 4 vCPUs (Intel Xeon), summing to 8.4 min.", "r²SCAN+U single point, 2 runs (spin-polarised): 41 s (24 atoms, 32 k-points, light settings) and 41 s (12 atoms, 200 k-points) on 16 vCPUs (Intel Xeon).", "r²SCAN+U search for the lowest filling of the orbitals, 2 runs (12 atoms, 3×3×3 k-mesh, spin-polarised, light settings): 21 s to 2.1 min each on 4 vCPUs (Intel Xeon).", "r²SCAN+U relaxation, 2 runs (12 atoms, 48 k-points, spin-polarised): 20 s (7 steps) and 24 s (6 steps) on 16 vCPUs.", "r²SCAN+U single point with band energies, 2 runs (12 atoms, 200 k-points, spin-polarised): 28 s (bands at 5 k-points) and 55 s (bands at 84 k-points) on 16 vCPUs (Intel Xeon).", "Together these used 1.7 vCPU-hours."]}}